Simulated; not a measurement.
{"material": "amorphous La₀.₉Tm₀.₁O₁.₅ on AlGaAs₂", "family": "amorphous insulators on silicon, germanium and other cubic channels", "design": {"channel": "AlGaAs2", "host": "La", "guest": "Tm", "share": 0.1, "nitrogen": 0}, "what": "one periodic stack of amorphous La₀.₉Tm₀.₁O₁.₅ and AlGaAs₂(001), with two interfaces", "formula": "Al24Ga24La43Tm5As40O84", "method": "A stack is periodic, with two abrupt interfaces on AlGaAs₂(001), and has no native oxide, interlayer, hydrogen or fixed charge. Both of the channel's faces end in Al and Ga. The insulator has just enough extra anions to take the electrons of the faces' cut bonds. The channel is an unstrained, ordered cell of eight atoms, and not a random alloy. The insulator was melted and quenched between the faces by the learned potential PET-MAD, with every mass set to 25 u, under restraints that keep the channel whole, its back bonds free of anions, the anions apart and the film unpolarised. Then r²SCAN relaxed it for up to about eight steps at one k-point, with the channel's inner planes held, and lined up the two sides by the potentials at their atoms. The insulator's edges are medians over 6 cells of the glass alone, which PET-MAD quenched and r²SCAN relaxed. They are from PBE0 with 1/ε∞ of exact exchange, in one snapshot of PET-MAD's zero-point and 300 K vibrations. The channel's edges are HSE06's at r²SCAN's lattice, with the valence edge raised as spin–orbit coupling raises r²SCAN's. The code is our DFT code, but for the channel's lattice and spin–orbit shift and the glass's ε∞, which are VASP's.", "check_against_measurements": {"summary": "This method failed its check, against internal photoemission from one group on 12 channels and photoemission from seven groups on silicon. Between channels, a change in the insulator's conduction edge over the channel's valence edge was 0.68 eV off (root mean square), where 0.5 was allowed and predicting no change gives 0.70. A change of insulator was 0.69 eV off for electrons, against 0.64, and 0.87 for holes, against 0.92. Without silica, both were about twice as far off as predicting no change. Against internal photoemission, the conduction edges of insulators other than silica lay 0.5 eV too low on silicon, on average, and 0.5 eV too high on germanium. Barriers for holes were 0.7 eV too high on average, and Al₂O₃'s and HfO₂'s on silicon 0.9 to 2.3 eV too high. Nine of the alloy channels weren't compared, SiGe among them. The channel's gap, which the barrier for electrons subtracts, is unchecked, as are the density, the permittivity and the bonds.", "properties": {}}, "known_limit": "Where our DFT code holds a lanthanide's 4f shell in the core, it uses pslibrary's PAW files with an added f projector. That projector was set by agreement with VASP, so a repeat in VASP isn't wholly independent.", "caveats": ["The potential feels no long-range field, and it sets where the ions near the interface end up, and so the interface's dipole. Melting eight pairs again in r²SCAN moved their mean barriers by up to 0.7 eV, and the standard errors leave that out.", "A stack has a gap if r²SCAN gives it over 0.3 eV at its one k-point. The others are averaged in, and the mean is unsound if they are the majority.", "The learned potential treated Tm as Lu. DFT has Tm with its 4f shell in the core, so the edges leave out any 4f levels.", "By our own rule, a cell is partly crystallised if its cations' strongest Bragg peak is over half a perfect crystal's. Glassy ones have 0.15 to 0.4 of it, and some lie between.", "The hybrid's gaps of these glasses can miss those of real films by about 2 eV either way. Silica's is 9.9 eV against a measured 8.9 (Afanas'ev and Stesmans, 2000)."], "this_stack": {"electron_barrier_ev": 1.184, "hole_barrier_ev": 2.16, "r2scan_gap_at_one_k_point_ev": 2.184}, "mean_of_all_stacks": {"electron_barrier_ev": 1.108, "hole_barrier_ev": 2.237, "percent_with_a_gap": 100.0}, "partly_crystallised": false, "strongest_bragg_peak_of_the_cations": 0.289, "mean_atom_of_the_channel_faces": {"bonds_to_insulator_anions": 2.0, "bonds_to_insulator_cations": 0.0, "bonds_along_the_face": 0.0, "share_with_under_four_bonds": 0.0}, "largest_force_left_ev_angstrom": 0.099, "quench_ps": 13.8, "structure_from_learned_potential": {"lattice_angstrom": [[11.347, 0.0, 0.0], [0.0, 11.347, 0.0], [0.0, 0.0, 33.969]], "sites_fractional": [["Al", 0.0365, 0.0357, 0.4262], ["Ga", 0.2455, 0.2451, 0.4093], ["Al", 0.0314, 0.5109, 0.4255], ["Ga", 0.2382, 0.7286, 0.4142], ["Al", 0.5201, 0.0221, 0.4242], ["Ga", 0.7301, 0.2417, 0.4154], ["Al", 0.5291, 0.5205, 0.4167], ["Ga", 0.7451, 0.7417, 0.4174], ["As", 0.1228, 0.3826, 0.3743], ["As", 0.383, 0.1176, 0.3765], ["As", 0.1252, 0.8827, 0.3805], ["As", 0.3778, 0.6191, 0.3745], ["As", 0.6199, 0.3739, 0.3742], ["As", 0.8801, 0.1236, 0.3809], ["As", 0.6262, 0.883, 0.3781], ["As", 0.8845, 0.6188, 0.3815], ["Al", 0.9982, 0.2508, 0.335], ["Ga", 0.2514, 0.9976, 0.3348], ["Al", 0.0008, 0.7509, 0.3369], ["Ga", 0.2499, 0.4996, 0.3323], ["Al", 0.4971, 0.2474, 0.3332], ["Ga", 0.7528, 0.0022, 0.3351], ["Al", 0.5025, 0.7543, 0.3348], ["Ga", 0.7545, 0.503, 0.3354], ["As", 0.1246, 0.125, 0.2923], ["As", 0.3754, 0.375, 0.2923], ["As", 0.1246, 0.625, 0.2923], ["As", 0.3754, 0.875, 0.2923], ["As", 0.6246, 0.125, 0.2923], ["As", 0.8754, 0.375, 0.2923], ["As", 0.6246, 0.625, 0.2923], ["As", 0.8754, 0.875, 0.2923], ["Al", 0.0, 0.0, 0.2505], ["Ga", 0.25, 0.25, 0.2505], ["Al", 0.0, 0.5, 0.2505], ["Ga", 0.25, 0.75, 0.2505], ["Al", 0.5, 0.0, 0.2505], ["Ga", 0.75, 0.25, 0.2505], ["Al", 0.5, 0.5, 0.2505], ["Ga", 0.75, 0.75, 0.2505], ["As", 0.1246, 0.375, 0.2088], ["As", 0.3754, 0.125, 0.2088], ["As", 0.1246, 0.875, 0.2088], ["As", 0.3754, 0.625, 0.2088], ["As", 0.6246, 0.375, 0.2088], ["As", 0.8754, 0.125, 0.2088], ["As", 0.6246, 0.875, 0.2088], ["As", 0.8754, 0.625, 0.2088], ["Al", 0.0, 0.25, 0.167], ["Ga", 0.25, 0.0, 0.167], ["Al", 0.0, 0.75, 0.167], ["Ga", 0.25, 0.5, 0.167], ["Al", 0.5, 0.25, 0.167], ["Ga", 0.75, 0.0, 0.167], ["Al", 0.5, 0.75, 0.167], ["Ga", 0.75, 0.5, 0.167], ["As", 0.1246, 0.125, 0.1253], ["As", 0.3754, 0.375, 0.1253], ["As", 0.1246, 0.625, 0.1253], ["As", 0.3754, 0.875, 0.1253], ["As", 0.6246, 0.125, 0.1253], ["As", 0.8754, 0.375, 0.1253], ["As", 0.6246, 0.625, 0.1253], ["As", 0.8754, 0.875, 0.1253], ["Al", 0.9973, 0.0026, 0.0832], ["Ga", 0.2473, 0.2536, 0.0829], ["Al", 0.0063, 0.4949, 0.0849], ["Ga", 0.2525, 0.7485, 0.0826], ["Al", 0.499, 0.9987, 0.0837], ["Ga", 0.751, 0.2499, 0.0827], ["Al", 0.4966, 0.5041, 0.0816], ["Ga", 0.7485, 0.7502, 0.0843], ["As", 0.1271, 0.3807, 0.0381], ["As", 0.3724, 0.1258, 0.0427], ["As", 0.1179, 0.8709, 0.0432], ["As", 0.3788, 0.6327, 0.0348], ["As", 0.6227, 0.376, 0.0411], ["As", 0.8818, 0.1307, 0.0377], ["As", 0.6177, 0.8681, 0.0401], ["As", 0.884, 0.6259, 0.0474], ["Al", 0.9797, 0.2906, 0.9946], ["Ga", 0.2522, 0.9883, 0.0055], ["Al", 0.0128, 0.7278, 0.0015], ["Ga", 0.2239, 0.5316, 0.9949], ["Al", 0.5152, 0.2264, 0.0009], ["Ga", 0.7235, 0.0189, 0.0048], ["Al", 0.4716, 0.7898, 0.9897], ["Ga", 0.7758, 0.4938, 0.0068], ["O", 0.2678, 0.3497, 0.6225], ["La", 0.4481, 0.1658, 0.7346], ["La", 0.4749, 0.2883, 0.5979], ["O", 0.3192, 0.3144, 0.4533], ["O", 0.9259, 0.79, 0.9645], ["O", 0.7574, 0.3745, 0.8314], ["O", 0.8403, 0.1319, 0.5311], ["La", 0.5275, 0.4871, 0.9522], ["O", 0.1231, 0.6301, 0.4371], ["O", 0.4804, 0.5424, 0.8888], ["O", 0.5758, 0.7947, 0.6144], ["O", 0.9488, 0.5142, 0.8834], ["O", 0.7033, 0.5883, 0.9702], ["O", 0.877, 0.5406, 0.7659], ["O", 0.8823, 0.052, 0.8003], ["O", 0.8627, 0.0365, 0.7141], ["La", 0.7223, 0.1755, 0.8092], ["La", 0.5594, 0.7547, 0.8656], ["O", 0.8321, 0.0228, 0.6136], ["La", 0.9875, 0.6599, 0.6433], ["O", 0.5574, 0.2195, 0.8515], ["La", 0.743, 0.193, 0.6862], ["La", 0.2703, 0.5121, 0.4753], ["O", 0.6029, 0.566, 0.8164], ["O", 0.0546, 0.2929, 0.7703], ["O", 0.2228, 0.0151, 0.5131], ["O", 0.138, 0.1462, 0.4365], ["La", 0.6231, 0.1085, 0.9129], ["O", 0.2646, 0.5678, 0.8148], ["La", 0.0046, 0.0624, 0.5679], ["O", 0.7466, 0.3154, 0.4632], ["O", 0.9829, 0.7339, 0.8314], ["O", 0.3014, 0.1443, 0.7893], ["O", 0.0704, 0.2549, 0.5468], ["La", 0.9596, 0.03, 0.9414], ["La", 0.197, 0.7763, 0.817], ["O", 0.6189, 0.1273, 0.9846], ["O", 0.4788, 0.498, 0.4651], ["La", 0.1248, 0.4413, 0.5837], ["O", 0.8024, 0.3955, 0.6938], ["O", 0.9084, 0.4486, 0.5617], ["O", 0.1772, 0.0405, 0.6056], ["La", 0.9997, 0.4146, 0.7128], ["O", 0.035, 0.917, 0.8938], ["O", 0.623, 0.6363, 0.4256], ["O", 0.7641, 0.7925, 0.7952], ["La", 0.0069, 0.6973, 0.9059], ["O", 0.5667, 0.0456, 0.7829], ["O", 0.512, 0.082, 0.595], ["La", 0.2753, 0.5277, 0.8834], ["O", 0.8114, 0.7878, 0.693], ["O", 0.3557, 0.8841, 0.9795], ["O", 0.601, 0.0536, 0.6966], ["O", 0.0434, 0.4279, 0.4687], ["La", 0.2686, 0.9021, 0.915], ["O", 0.5422, 0.8111, 0.7032], ["La", 0.4785, 0.9507, 0.6519], ["O", 0.5394, 0.7577, 0.9442], ["O", 0.0596, 0.2054, 0.6935], ["La", 0.4254, 0.9932, 0.5371], ["O", 0.8693, 0.3881, 0.9797], ["La", 0.5187, 0.7427, 0.4741], ["La", 0.1439, 0.8421, 0.5008], ["La", 0.2304, 0.3346, 0.7987], ["O", 0.1098, 0.6358, 0.9759], ["O", 0.5477, 0.7, 0.5384], ["O", 0.1557, 0.6465, 0.6043], ["La", 0.7946, 0.4324, 0.6146], ["Tm", 0.6996, 0.1194, 0.5757], ["O", 0.6906, 0.2527, 0.6235], ["La", 0.7081, 0.7778, 0.5664], ["O", 0.7557, 0.9606, 0.9541], ["O", 0.4016, 0.2013, 0.5294], ["O", 0.4557, 0.285, 0.9584], ["O", 0.6602, 0.2537, 0.7487], ["La", 0.9366, 0.737, 0.7508], ["O", 0.1779, 0.0424, 0.9599], ["La", 0.2458, 0.8076, 0.7073], ["Tm", 0.7358, 0.7664, 0.9507], ["La", 0.8276, 0.5847, 0.8312], ["O", 0.0252, 0.2375, 0.9486], ["O", 0.8228, 0.1377, 0.8963], ["O", 0.3024, 0.8225, 0.5532], ["La", 0.5418, 0.3002, 0.4867], ["O", 0.7861, 0.6422, 0.6167], ["O", 0.2933, 0.4684, 0.9505], ["La", 0.4176, 0.6018, 0.7667], ["O", 0.6311, 0.952, 0.8663], ["La", 0.0346, 0.0917, 0.7526], ["O", 0.3195, 0.0219, 0.6964], ["O", 0.622, 0.1303, 0.4405], ["La", 0.6678, 0.9107, 0.7426], ["O", 0.6623, 0.3789, 0.9127], ["O", 0.9809, 0.9733, 0.4692], ["O", 0.3362, 0.7852, 0.7701], ["La", 0.3919, 0.6573, 0.5848], ["O", 0.3291, 0.8074, 0.64], ["O", 0.3751, 0.3752, 0.7506], ["La", 0.8511, 0.9057, 0.8455], ["O", 0.3688, 0.079, 0.9017], ["O", 0.3083, 0.7348, 0.4651], ["O", 0.2497, 0.3277, 0.8717], ["La", 0.2124, 0.2069, 0.5008], ["La", 0.3841, 0.4501, 0.6796], ["O", 0.4322, 0.2459, 0.6699], ["O", 0.0381, 0.8643, 0.5577], ["La", 0.6954, 0.4506, 0.7521], ["La", 0.898, 0.3324, 0.5087], ["O", 0.2855, 0.5059, 0.5406], ["Tm", 0.893, 0.9335, 0.6649], ["O", 0.5044, 0.5147, 0.6258], ["O", 0.4855, 0.952, 0.4683], ["O", 0.1989, 0.7167, 0.8888], ["La", 0.2658, 0.2353, 0.9322], ["O", 0.3792, 0.8543, 0.8559], ["O", 0.738, 0.8039, 0.4689], ["O", 0.7681, 0.7352, 0.8902], ["O", 0.5577, 0.5371, 0.7147], ["O", 0.6295, 0.2883, 0.5468], ["La", 0.7706, 0.0015, 0.4797], ["La", 0.6312, 0.6681, 0.6662], ["La", 0.4275, 0.0521, 0.8339], ["Tm", 0.1811, 0.8481, 0.6035], ["O", 0.0603, 0.8577, 0.657], ["O", 0.9913, 0.4529, 0.641], ["O", 0.0938, 0.869, 0.7588], ["O", 0.0394, 0.6231, 0.7067], ["La", 0.2211, 0.1646, 0.656], ["La", 0.866, 0.3442, 0.9075], ["O", 0.3073, 0.612, 0.7103], ["Tm", 0.5874, 0.4074, 0.8568], ["O", 0.6584, 0.9641, 0.5377]]}, "structure_after_r2scan": {"lattice_angstrom": [[11.347, 0.0, 0.0], [0.0, 11.347, 0.0], [0.0, 0.0, 33.969]], "sites_fractional": [["Al", 0.0366, 0.0344, 0.4242], ["Ga", 0.2443, 0.2453, 0.4083], ["Al", 0.032, 0.5094, 0.4238], ["Ga", 0.2382, 0.7296, 0.4129], ["Al", 0.5229, 0.0213, 0.4228], ["Ga", 0.7309, 0.2414, 0.4138], ["Al", 0.5281, 0.5215, 0.4144], ["Ga", 0.7456, 0.7408, 0.4162], ["As", 0.1227, 0.3817, 0.3729], ["As", 0.3827, 0.1176, 0.3761], ["As", 0.1257, 0.8824, 0.3791], ["As", 0.3771, 0.6206, 0.373], ["As", 0.62, 0.3736, 0.3729], ["As", 0.8808, 0.1248, 0.3795], ["As", 0.6281, 0.8828, 0.3767], ["As", 0.8847, 0.6183, 0.3806], ["Al", 0.9984, 0.2507, 0.3344], ["Ga", 0.2519, 0.9978, 0.3345], ["Al", 0.0011, 0.7508, 0.3366], ["Ga", 0.2501, 0.4997, 0.3319], ["Al", 0.4966, 0.2469, 0.333], ["Ga", 0.7537, 0.0033, 0.3348], ["Al", 0.5034, 0.7546, 0.3345], ["Ga", 0.7544, 0.5031, 0.3352], ["As", 0.1246, 0.125, 0.2923], ["As", 0.3754, 0.375, 0.2923], ["As", 0.1246, 0.625, 0.2923], ["As", 0.3754, 0.875, 0.2923], ["As", 0.6246, 0.125, 0.2923], ["As", 0.8754, 0.375, 0.2923], ["As", 0.6246, 0.625, 0.2923], ["As", 0.8754, 0.875, 0.2923], ["Al", 0.0, 0.0, 0.2505], ["Ga", 0.25, 0.25, 0.2505], ["Al", 0.0, 0.5, 0.2505], ["Ga", 0.25, 0.75, 0.2505], ["Al", 0.5, 0.0, 0.2505], ["Ga", 0.75, 0.25, 0.2505], ["Al", 0.5, 0.5, 0.2505], ["Ga", 0.75, 0.75, 0.2505], ["As", 0.1246, 0.375, 0.2088], ["As", 0.3754, 0.125, 0.2088], ["As", 0.1246, 0.875, 0.2088], ["As", 0.3754, 0.625, 0.2088], ["As", 0.6246, 0.375, 0.2088], ["As", 0.8754, 0.125, 0.2088], ["As", 0.6246, 0.875, 0.2088], ["As", 0.8754, 0.625, 0.2088], ["Al", 0.0, 0.25, 0.167], ["Ga", 0.25, 0.0, 0.167], ["Al", 0.0, 0.75, 0.167], ["Ga", 0.25, 0.5, 0.167], ["Al", 0.5, 0.25, 0.167], ["Ga", 0.75, 0.0, 0.167], ["Al", 0.5, 0.75, 0.167], ["Ga", 0.75, 0.5, 0.167], ["As", 0.1246, 0.125, 0.1253], ["As", 0.3754, 0.375, 0.1253], ["As", 0.1246, 0.625, 0.1253], ["As", 0.3754, 0.875, 0.1253], ["As", 0.6246, 0.125, 0.1253], ["As", 0.8754, 0.375, 0.1253], ["As", 0.6246, 0.625, 0.1253], ["As", 0.8754, 0.875, 0.1253], ["Al", 0.9962, 0.0029, 0.083], ["Ga", 0.247, 0.254, 0.083], ["Al", 0.0056, 0.4949, 0.0847], ["Ga", 0.2508, 0.749, 0.0827], ["Al", 0.4973, 0.9999, 0.0832], ["Ga", 0.7508, 0.2493, 0.0827], ["Al", 0.4974, 0.5018, 0.0819], ["Ga", 0.7501, 0.7491, 0.0848], ["As", 0.1251, 0.3788, 0.0385], ["As", 0.3677, 0.1256, 0.0422], ["As", 0.1123, 0.8682, 0.0431], ["As", 0.3751, 0.6268, 0.0372], ["As", 0.622, 0.3737, 0.0411], ["As", 0.88, 0.1297, 0.0377], ["As", 0.6214, 0.8677, 0.0422], ["As", 0.8805, 0.6227, 0.0473], ["Al", 0.9789, 0.2871, 0.9947], ["Ga", 0.2471, 0.9848, 0.0049], ["Al", 0.0072, 0.7238, 0.0011], ["Ga", 0.2209, 0.529, 0.9953], ["Al", 0.5147, 0.2243, 0.0011], ["Ga", 0.7231, 0.0155, 0.0041], ["Al", 0.4743, 0.7819, 0.9964], ["Ga", 0.7732, 0.4913, 0.0056], ["O", 0.2684, 0.3493, 0.6203], ["La", 0.4477, 0.1655, 0.7339], ["La", 0.4747, 0.2909, 0.5956], ["O", 0.3182, 0.3163, 0.4514], ["O", 0.9173, 0.7822, 0.9643], ["O", 0.7637, 0.3708, 0.8347], ["O", 0.842, 0.1321, 0.5296], ["La", 0.5229, 0.4853, 0.9513], ["O", 0.1248, 0.6278, 0.4341], ["O", 0.4721, 0.5299, 0.8878], ["O", 0.5764, 0.7953, 0.6127], ["O", 0.9606, 0.511, 0.8839], ["O", 0.7004, 0.5862, 0.9693], ["O", 0.8768, 0.5397, 0.7658], ["O", 0.8788, 0.0411, 0.7965], ["O", 0.8625, 0.0325, 0.7122], ["La", 0.7258, 0.1733, 0.8089], ["La", 0.5763, 0.7532, 0.848], ["O", 0.8339, 0.0324, 0.614], ["La", 0.9913, 0.6574, 0.6449], ["O", 0.558, 0.2169, 0.8495], ["La", 0.7455, 0.1934, 0.6844], ["La", 0.2696, 0.5134, 0.4747], ["O", 0.5989, 0.5532, 0.8126], ["O", 0.0487, 0.2844, 0.7708], ["O", 0.2266, 0.016, 0.5097], ["O", 0.1359, 0.1462, 0.4344], ["La", 0.6236, 0.1101, 0.913], ["O", 0.2567, 0.5572, 0.8159], ["La", 0.0047, 0.0674, 0.5689], ["O", 0.7473, 0.3185, 0.4607], ["O", 0.9816, 0.729, 0.8271], ["O", 0.2981, 0.1387, 0.7886], ["O", 0.0693, 0.2574, 0.5451], ["La", 0.9605, 0.0241, 0.9412], ["La", 0.2014, 0.7713, 0.8178], ["O", 0.6179, 0.1244, 0.9853], ["O", 0.4786, 0.4996, 0.4627], ["La", 0.1232, 0.4434, 0.5828], ["O", 0.8041, 0.3961, 0.6923], ["O", 0.9056, 0.4516, 0.5605], ["O", 0.1826, 0.0431, 0.6042], ["La", 0.0002, 0.4109, 0.7131], ["O", 0.0022, 0.9073, 0.8917], ["O", 0.6222, 0.6369, 0.4226], ["O", 0.7328, 0.7866, 0.7987], ["La", 0.0107, 0.7001, 0.9067], ["O", 0.5656, 0.0445, 0.7818], ["O", 0.5125, 0.0836, 0.593], ["La", 0.2675, 0.5187, 0.8845], ["O", 0.8108, 0.7835, 0.6937], ["O", 0.3617, 0.8799, 0.988], ["O", 0.6031, 0.0558, 0.6952], ["O", 0.0424, 0.4285, 0.4673], ["La", 0.3238, 0.8781, 0.9191], ["O", 0.5424, 0.8167, 0.7013], ["La", 0.4799, 0.9543, 0.6504], ["O", 0.5258, 0.7558, 0.9484], ["O", 0.0597, 0.2038, 0.6926], ["La", 0.4257, 0.9936, 0.5359], ["O", 0.8701, 0.3855, 0.9794], ["La", 0.5197, 0.7407, 0.4732], ["La", 0.1444, 0.8433, 0.5008], ["La", 0.2239, 0.3233, 0.8001], ["O", 0.1085, 0.6352, 0.976], ["O", 0.5475, 0.6917, 0.5365], ["O", 0.1542, 0.6485, 0.6035], ["La", 0.7941, 0.4356, 0.6144], ["Tm", 0.7005, 0.1201, 0.5745], ["O", 0.6905, 0.2561, 0.622], ["La", 0.7079, 0.7719, 0.5651], ["O", 0.7523, 0.9578, 0.9532], ["O", 0.4024, 0.2033, 0.5272], ["O", 0.455, 0.2809, 0.9584], ["O", 0.6645, 0.2533, 0.7486], ["La", 0.9403, 0.7354, 0.7513], ["O", 0.188, 0.0223, 0.955], ["La", 0.2583, 0.8085, 0.7083], ["Tm", 0.7245, 0.7635, 0.9472], ["La", 0.838, 0.5749, 0.8322], ["O", 0.0283, 0.23, 0.9499], ["O", 0.8263, 0.1364, 0.8952], ["O", 0.3037, 0.824, 0.5519], ["La", 0.5432, 0.3028, 0.4854], ["O", 0.7888, 0.6466, 0.6169], ["O", 0.2914, 0.4648, 0.9515], ["La", 0.409, 0.5813, 0.7663], ["O", 0.6362, 0.9555, 0.8638], ["La", 0.036, 0.0848, 0.7511], ["O", 0.3221, 0.0227, 0.6961], ["O", 0.6259, 0.1286, 0.4383], ["La", 0.6716, 0.9137, 0.7411], ["O", 0.6615, 0.3709, 0.9132], ["O", 0.9802, 0.9691, 0.4663], ["O", 0.3434, 0.7702, 0.7716], ["La", 0.393, 0.6574, 0.5839], ["O", 0.332, 0.8086, 0.6391], ["O", 0.3613, 0.3693, 0.7489], ["La", 0.8448, 0.9063, 0.8459], ["O", 0.3951, 0.0674, 0.9043], ["O", 0.3075, 0.7363, 0.4634], ["O", 0.2508, 0.3139, 0.8724], ["La", 0.2123, 0.2078, 0.4997], ["La", 0.3831, 0.4487, 0.6768], ["O", 0.4316, 0.2445, 0.6686], ["O", 0.0375, 0.8705, 0.5573], ["La", 0.6955, 0.4514, 0.7511], ["La", 0.8951, 0.3344, 0.5081], ["O", 0.2851, 0.5073, 0.5396], ["Tm", 0.8911, 0.9287, 0.6633], ["O", 0.5056, 0.5121, 0.6232], ["O", 0.4889, 0.9509, 0.4667], ["O", 0.2053, 0.7205, 0.8899], ["La", 0.2714, 0.2201, 0.9321], ["O", 0.3897, 0.8507, 0.853], ["O", 0.7391, 0.7997, 0.4677], ["O", 0.7605, 0.7251, 0.8869], ["O", 0.5556, 0.533, 0.7129], ["O", 0.6324, 0.2887, 0.5443], ["La", 0.7722, 0.9983, 0.4795], ["La", 0.6292, 0.6706, 0.666], ["La", 0.4302, 0.0511, 0.8334], ["Tm", 0.1815, 0.8491, 0.6035], ["O", 0.0608, 0.8574, 0.6564], ["O", 0.9941, 0.4521, 0.6404], ["O", 0.1012, 0.867, 0.7579], ["O", 0.0404, 0.619, 0.7086], ["La", 0.2232, 0.1652, 0.6554], ["La", 0.8663, 0.3408, 0.9075], ["O", 0.3094, 0.6099, 0.7081], ["Tm", 0.5868, 0.4019, 0.8568], ["O", 0.6614, 0.9608, 0.537]]}, "definitions": "The barrier for holes is the channel's valence edge less the insulator's, and that for electrons is the insulator's conduction edge less the channel's. By our own rule, the glass's valence edge passes over one filled level for every 20 anions, which in oxides usually puts it 0.2 to 0.7 eV under the highest, and with nitrogen can put it further. Its conduction edge passes over up to as many empty levels that are spread over fewer than ten atoms.", "run_times": ["r²SCAN and HSE06 on the channel's crystal in our DFT code (8 atoms): 41 s on 16 vCPUs (AMD EPYC).", "melt, quench and vibrations of the glass with PET-MAD, 6 runs (95 atoms): 990 to 1,668 s each on 4 vCPUs (AMD EPYC, Intel Xeon).", "r²SCAN relaxation of the glass in our DFT code, 6 runs (95 atoms): 172 to 1,456 s each on 16 vCPUs (AMD EPYC, Intel Xeon).", "levels of the glass in our DFT code, once with HSE06 and twice with dielectric-dependent PBE0, 6 runs (95 atoms): 275 to 495 s each on 16 vCPUs (AMD EPYC, Intel Xeon).", "melt and quench of the insulator on the channel with PET-MAD, 10 runs (220 atoms): 492 to 1,166 s each on 16 vCPUs (AMD EPYC, Intel Xeon).", "r²SCAN relaxation of the stack in our DFT code, 10 runs (220 atoms): 289 to 1,068 s each on 16 vCPUs (AMD EPYC, Intel Xeon)."]}